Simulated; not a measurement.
{"formula": "PbBi2S4", "space_group": "Pnma", "property": "the elastic constants, and the bulk, shear and Young's moduli", "method": {"name": "small strains, starting from the crystal as relaxed in BLYP", "program": "our DFT code", "run_in": "BLYP", "as_run": ["Our DFT code strained the relaxed crystal, in BLYP."], "by_quantity": ["bulk modulus: BLYP, Hill's mean"], "in_general": "The cell is strained slightly along each independent direction, its atoms are relaxed, and the elastic constants are read from the stresses, in the ground state's own method and magnetic order. The moduli are Hill's means for a dense polycrystal at 0 K. They say how a perfect crystal gives at first, and nothing of when it yields or breaks. Our DFT code, VASP or ABINIT gives the forces and stresses, and our own scripts fit the constants to them. Outside our DFT code they also relax the atoms, and they correct VASP's stress for its cutoff."}, "notes": ["Our DFT code strained the relaxed crystal, in BLYP."], "caution": "Some of these results are doubtful; see the notes after them.", "structure": {"cell": {"a": 12.996, "b": 4.151, "c": 15.342}, "sites": [["Pb", "4c", 0.2084, 0.25, 0.1809], ["Bi", "4c", 0.078, 0.25, 0.9025], ["Bi", "4c", 0.0521, 0.25, 0.3907], ["S", "4c", -0.0069, 0.25, 0.2112], ["S", "4c", 0.0841, 0.25, 0.5788], ["S", "4c", 0.2895, 0.25, 0.8162], ["S", "4c", 0.3781, 0.25, 0.5292]], "relaxed_in": "BLYP", "starting_structure": "a measured one from the Crystallography Open Database"}, "values": {"bulk_modulus_in_GPa": 20, "shear_modulus_in_GPa": 10, "Young's_modulus_in_GPa": 25}, "notes_on_the_results": {"notes": ["Elastic constants in GPa (atoms relaxed under strains of about 1%, x along a and y in the plane of a and b): C₁₁ = 26.8, C₁₂ = 8.2, C₁₃ = 0.5, C₂₂ = 72.2, C₂₃ = 17.9, C₃₃ = 56.0, C₄₄ = 16.7, C₅₅ = 9.2, C₆₆ = 1.4.", "A polycrystal, by Hill's mean: bulk modulus 20.4 GPa, shear modulus 9.5 GPa, Young's modulus 24.8 GPa, Poisson's ratio 0.30. The crystal is so anisotropic that the mean is only a rough guide, since Reuss's and Voigt's bounds put the shear modulus between 5.1 and 14.0 GPa."]}, "run_times": {"this_calculation": ["Our DFT code, BLYP relaxation in a fixed cell for the elastic constants, 7 runs (28 atoms, 24 k-points): from 26 s to 50 s (both of those: 7 steps) on 16 vCPUs, summing to 4.7 min."]}}